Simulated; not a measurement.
{"material": "amorphous SiO₂/largely crystalline HfO₂ with an oxide layer of 50% Ac and 50% Sn", "family": "dipole layers between amorphous silica and largely crystalline hafnia", "design": {"dopant": "Ac", "codopant": "Sn", "share": 50}, "added_cations_1e14_per_cm2": {"Ac": 3.63, "Sn": 3.63}, "method": "Learned potentials made this structure. NEP89 quenched the two films, and PET-MAD relaxed them, and then, with every mass set to 25 u, melted the middle of the stack at 5000 K, held it at 3200 K for 4.5 ps, cooled it to 1400 K in 9 ps and then to 100 K, and relaxed it. r²SCAN at 500 eV (PAW, Γ point, dipole correction) then relaxed it for up to 12 steps, towards 0.12 eV/Å. Atoms tagged 0 stayed where the potentials put them, and those tagged 2 moved as one body. The undoped stacks' and crystalline oxides' values were calculated beforehand in the DFT code, with the same PAW files. A threshold shift is the vacuum step of a blank, which is the same stack with a layer of HfO₂, less this stack's.", "check_against_measurements": "This method missed its check: for six elements, differences between mean shifts were 0.32 V off, where 0.25 was allowed and predicting no change gives 0.44. That supports a large change's direction, and not its size. The other quantities are unchecked. No measured shift was compared for Ac. No measured shift was compared for Sn.", "limits": "There is no silicon channel, gate metal or fixed charge, and the layer was put at the interface by hand. The potentials have no explicit long-range electrostatics. PET-MAD's energies favour large dipoles more than r²SCAN's do, so it probably exaggerates differences between layers. The slab's free faces can set its gap. The melt's height is fixed by an assumed volume for each oxide, which the added thickness mostly repeats.", "note": "This is one small glass. Its step scatters from glass to glass by 0.6 to 1.2 V, depending on the layer, so only the mean of many is a prediction. A state's shares are as the DFT code divides it among the atoms, and another division would give other shares.", "zero_of_the_shifts": "The blank only adds HfO₂ to HfO₂, which should shift nothing, yet its vacuum step lies 0.26 ± 0.05 V from that of the stack with no layer, for an unknown cause. So the zero of these shifts is unsure by about that much, and those from the blank were mostly more negative than the measured ones.", "threshold_shift_of_all_cells_V": {"mean": -0.503, "standard_error": 0.077, "cells": 111, "mean_from_the_stack_with_no_layer": -0.244}, "r2SCAN": {"vacuum_step_hafnia_less_silica_eV": -0.395, "slab_gap_eV": 1.257, "highest_filled_state_shares": {"O": 0.93, "Si": 0.01, "Hf": 0.0, "Sn": 0.01, "Ac": 0.05}, "lowest_empty_state_shares": {"O": 0.52, "Si": 0.04, "Hf": 0.0, "Sn": 0.43, "Ac": 0.01}, "threshold_shift_V": -1.164, "largest_force_left_eV_per_angstrom": 2.001, "dopants": {"Ac": {"effective_coordination_number": 5.71, "oxygen_bond_angstrom": 2.544, "share_of_its_oxygens_on_Si": 0.38, "share_of_its_oxygens_on_Hf": 0.52}, "Sn": {"effective_coordination_number": 4.85, "oxygen_bond_angstrom": 2.022, "share_of_its_oxygens_on_Si": 0.39, "share_of_its_oxygens_on_Hf": 0.5}}, "Si_O_Si_bridges": 42, "oxygens_on_one_Si": 12, "O_O_bonds": 0}, "structure_from_the_learned_potentials": {"cell_angstrom": [10.5, 10.5, 30.0], "elements": "O O Si O O O O Si Si O O Si O O O Si O O Si Si Si O O Si O O O Si O O Si Si O O O O O Si Si O O O Si Si O O Si O O Si O O O O O O O O O Si O Si Si O O O O Si Si O O Si O Hf O Hf O Hf Hf O O Hf Hf O O O O Hf O O O O O O O Hf O Hf O Hf O Hf O O Hf O O Hf O O O Hf O Hf O O O O O Hf O O O Hf O O O O Hf Hf O Hf Hf Hf O O O Hf O O O O O Hf O Sn O Sn Sn Sn O O Ac O O Ac O O O O Ac O Ac O O O", "tags": "0111010001010011100100100000110011000100101011101110101000011010111101111122111211212222112221121111121221112222222211111211121212211212222112221111111111111111111111", "positions_angstrom": [[2.293, 9.936, 7.391], [7.913, 0.73, 10.02], [4.701, 7.87, 13.692], [2.584, 5.457, 11.022], [10.026, 10.475, 7.596], [1.222, 6.596, 12.952], [7.614, 9.796, 6.288], [3.198, 8.731, 6.797], [0.568, 2.601, 8.864], [4.365, 1.277, 12.817], [9.346, 1.275, 5.5], [4.288, 10.481, 11.882], [1.461, 1.271, 8.872], [9.196, 4.045, 5.631], [7.693, 3.14, 11.363], [6.656, 6.166, 9.95], [5.502, 3.604, 12.96], [6.15, 9.936, 8.443], [1.002, 10.329, 8.291], [6.614, 4.22, 11.95], [3.392, 6.002, 7.673], [3.493, 7.612, 7.95], [2.969, 7.181, 20.431], [0.441, 7.893, 5.997], [5.853, 1.203, 6.482], [0.282, 7.858, 7.638], [1.754, 5.787, 7.74], [6.083, 5.442, 6.939], [8.246, 5.909, 10.152], [5.492, 0.156, 10.832], [0.398, 6.431, 8.449], [9.341, 2.633, 6.42], [5.848, 4.953, 10.724], [3.597, 3.198, 11.184], [2.081, 8.043, 5.725], [0.166, 2.857, 7.322], [4.703, 9.292, 6.315], [3.015, 4.256, 10.05], [6.062, 10.117, 6.827], [10.09, 9.16, 5.415], [2.586, 0.941, 16.085], [6.029, 2.026, 8.942], [3.35, 2.352, 15.621], [9.2, 10.286, 6.191], [0.896, 9.48, 9.667], [1.546, 3.722, 9.525], [1.7, 9.372, 11.083], [9.614, 5.577, 7.853], [7.497, 5.354, 12.73], [4.048, 2.842, 12.75], [9.82, 2.555, 9.966], [6.267, 6.156, 8.382], [8.628, 6.84, 14.548], [4.55, 5.86, 6.472], [2.878, 0.009, 11.11], [10.116, 6.56, 5.485], [7.469, 5.895, 6.165], [5.995, 3.833, 6.942], [8.076, 2.392, 7.4], [6.362, 0.564, 9.588], [4.55, 9.229, 12.838], [9.087, 5.544, 6.276], [8.651, 1.859, 10.926], [3.85, 4.76, 8.643], [3.911, 6.674, 12.93], [1.646, 2.361, 19.577], [6.462, 7.63, 10.58], [2.557, 6.717, 12.04], [6.465, 2.39, 7.425], [9.049, 1.097, 12.269], [0.333, 6.596, 9.995], [7.692, 6.906, 13.236], [4.762, 4.755, 18.879], [8.294, 0.584, 20.503], [4.749, 0.573, 22.575], [8.241, 1.834, 24.154], [7.076, 1.751, 17.63], [1.359, 6.038, 20.475], [3.031, 3.656, 18.804], [6.487, 2.986, 24.583], [1.271, 4.822, 18.802], [6.527, 8.491, 19.291], [9.987, 4.42, 23.052], [0.972, 10.258, 18.576], [4.748, 5.822, 22.57], [9.994, 0.544, 24.528], [1.237, 0.578, 22.571], [4.743, 7.082, 24.151], [10.004, 9.952, 21.005], [9.841, 6.845, 16.856], [9.996, 8.235, 24.581], [8.244, 8.55, 22.768], [4.746, 8.549, 22.763], [6.512, 9.844, 20.974], [3.129, 3.053, 14.101], [4.742, 1.835, 24.154], [10.316, 2.288, 17.355], [4.662, 6.142, 20.37], [4.974, 7.376, 18.671], [6.345, 3.367, 18.953], [5.152, 10.061, 18.835], [1.238, 1.835, 24.153], [3.033, 4.61, 20.868], [1.238, 3.302, 22.761], [1.24, 7.086, 24.148], [3.001, 10.393, 20.83], [4.475, 2.259, 19.225], [6.733, 2.596, 15.764], [6.497, 0.544, 24.526], [4.741, 3.296, 22.759], [2.99, 5.793, 24.513], [9.994, 9.672, 23.055], [8.236, 5.828, 22.571], [2.989, 4.416, 23.049], [8.238, 3.301, 22.763], [1.232, 5.826, 22.568], [6.72, 1.859, 20.355], [0.15, 0.624, 14.763], [6.526, 4.564, 20.794], [10.32, 8.281, 17.994], [0.178, 7.408, 19.744], [2.991, 8.232, 24.579], [4.901, 1.916, 15.579], [4.89, 0.688, 20.399], [9.993, 4.818, 20.895], [6.492, 5.793, 24.527], [8.176, 9.88, 18.905], [6.491, 8.234, 24.585], [10.26, 3.396, 18.987], [6.496, 9.668, 23.057], [8.249, 0.577, 22.572], [1.126, 0.595, 20.388], [8.138, 5.775, 20.406], [6.49, 4.419, 23.054], [8.161, 3.369, 14.625], [9.988, 2.986, 24.581], [2.991, 0.543, 24.522], [8.242, 7.082, 24.155], [2.99, 2.984, 24.579], [1.348, 8.758, 16.588], [9.759, 1.906, 20.228], [1.243, 8.552, 22.757], [9.987, 5.794, 24.523], [2.994, 9.668, 23.054], [6.491, 4.161, 16.982], [8.535, 8.15, 10.243], [7.753, 0.861, 15.201], [9.477, 2.013, 13.988], [7.672, 10.412, 16.954], [0.67, 0.581, 16.699], [9.513, 9.726, 16.684], [3.002, 3.392, 16.821], [3.714, 9.023, 17.18], [8.34, 4.263, 18.939], [8.721, 7.735, 12.295], [7.54, 6.354, 16.583], [2.58, 8.006, 11.089], [0.056, 3.369, 13.08], [8.067, 7.118, 18.876], [0.753, 9.432, 12.348], [10.128, 5.073, 11.695], [6.283, 7.47, 13.772], [0.114, 8.405, 14.302], [6.633, 8.729, 17.01], [6.455, 7.112, 20.806], [4.162, 8.039, 15.179]]}, "structure_after_r2SCAN": {"cell_angstrom": [10.5, 10.5, 30.0], "elements": "O O Si O O O O Si Si O O Si O O O Si O O Si Si Si O O Si O O O Si O O Si Si O O O O O Si Si O O O Si Si O O Si O O Si O O O O O O O O O Si O Si Si O O O O Si Si O O Si O Hf O Hf O Hf Hf O O Hf Hf O O O O Hf O O O O O O O Hf O Hf O Hf O Hf O O Hf O O Hf O O O Hf O Hf O O O O O Hf O O O Hf O O O O Hf Hf O Hf Hf Hf O O O Hf O O O O O Hf O Sn O Sn Sn Sn O O Ac O O Ac O O O O Ac O Ac O O O", "tags": "0111010001010011100100100000110011000100101011101110101000011010111101111122111211212222112221121111121221112222222211111211121212211212222112221111111111111111111111", "positions_angstrom": [[2.293, 9.936, 7.391], [7.757, 0.696, 10.216], [4.866, 7.95, 13.728], [2.655, 5.519, 11.012], [10.026, 10.475, 7.596], [1.364, 6.586, 13.044], [7.614, 9.796, 6.288], [3.198, 8.731, 6.797], [0.568, 2.601, 8.864], [4.437, 1.379, 12.732], [9.346, 1.275, 5.5], [4.176, 10.519, 11.954], [1.461, 1.271, 8.872], [9.196, 4.045, 5.631], [7.758, 3.216, 11.306], [7.102, 6.319, 9.767], [5.551, 3.744, 12.675], [6.15, 9.936, 8.443], [1.002, 10.329, 8.291], [6.732, 4.387, 11.831], [3.392, 6.002, 7.673], [3.493, 7.612, 7.95], [3.954, 7.28, 19.958], [0.441, 7.893, 5.997], [5.853, 1.203, 6.482], [0.282, 7.858, 7.638], [1.754, 5.787, 7.74], [6.083, 5.442, 6.939], [8.569, 5.828, 10.24], [5.202, 0.048, 10.704], [0.398, 6.431, 8.449], [9.341, 2.633, 6.42], [6.156, 5.379, 10.712], [3.614, 3.21, 11.073], [2.081, 8.043, 5.725], [0.166, 2.857, 7.322], [4.703, 9.292, 6.315], [2.975, 4.289, 10.025], [6.062, 10.117, 6.827], [10.09, 9.16, 5.415], [3.372, 1.198, 15.984], [6.029, 2.026, 8.942], [4.016, 2.621, 15.485], [9.2, 10.286, 6.191], [0.867, 9.412, 9.606], [1.495, 3.767, 9.524], [1.636, 9.31, 11.049], [9.614, 5.577, 7.853], [7.584, 5.266, 12.92], [4.139, 2.949, 12.625], [9.749, 2.478, 9.839], [6.267, 6.156, 8.382], [8.588, 6.888, 14.722], [4.55, 5.86, 6.472], [2.642, 0.044, 11.372], [10.116, 6.56, 5.485], [7.469, 5.895, 6.165], [5.995, 3.833, 6.942], [8.076, 2.392, 7.4], [6.261, 0.539, 9.612], [4.444, 9.322, 12.984], [9.087, 5.544, 6.276], [8.635, 1.884, 10.896], [3.85, 4.76, 8.643], [3.997, 6.762, 13.005], [2.489, 2.546, 19.43], [7.432, 7.905, 10.006], [2.666, 6.716, 12.097], [6.465, 2.39, 7.425], [9.24, 1.2, 12.208], [0.409, 6.831, 10.006], [7.746, 6.835, 13.371], [5.667, 4.858, 18.764], [9.184, 0.796, 20.403], [5.641, 0.818, 22.465], [9.133, 2.08, 24.044], [7.761, 1.887, 17.395], [2.273, 6.198, 20.31], [3.901, 3.817, 18.674], [7.379, 3.231, 24.473], [2.134, 4.987, 18.664], [7.447, 8.704, 19.245], [10.879, 4.665, 22.942], [1.748, 10.441, 18.481], [5.64, 6.068, 22.46], [10.886, 0.789, 24.418], [2.13, 0.823, 22.46], [5.635, 7.327, 24.041], [10.873, 10.144, 20.882], [10.482, 7.267, 16.637], [10.889, 8.48, 24.471], [9.136, 8.796, 22.658], [5.638, 8.794, 22.652], [7.41, 10.067, 20.867], [3.411, 3.252, 14.051], [5.634, 2.08, 24.044], [11.176, 2.392, 17.164], [5.632, 6.241, 20.265], [6.142, 7.34, 18.544], [7.198, 3.464, 18.775], [5.872, 10.046, 18.826], [2.131, 2.08, 24.043], [3.922, 4.835, 20.755], [2.13, 3.547, 22.651], [2.132, 7.331, 24.038], [3.856, 10.57, 20.731], [5.306, 2.373, 19.1], [7.491, 2.77, 15.482], [7.39, 0.789, 24.416], [5.633, 3.542, 22.649], [3.882, 6.038, 24.403], [10.886, 9.917, 22.944], [9.129, 6.073, 22.461], [3.882, 4.661, 22.939], [9.13, 3.546, 22.653], [2.125, 6.071, 22.458], [7.6, 2.007, 20.158], [0.935, 0.524, 14.497], [7.388, 4.735, 20.71], [10.86, 8.606, 17.997], [1.439, 7.704, 19.393], [3.883, 8.478, 24.469], [5.601, 2.373, 15.193], [5.737, 0.828, 20.282], [10.894, 5.1, 20.756], [7.384, 6.038, 24.417], [9.087, 10.075, 18.788], [7.383, 8.479, 24.474], [11.132, 3.536, 18.743], [7.389, 9.913, 22.947], [9.141, 0.822, 22.462], [1.986, 0.792, 20.253], [9.025, 5.932, 20.351], [7.382, 4.664, 22.944], [9.064, 3.476, 14.355], [10.881, 3.232, 24.471], [3.883, 0.788, 24.411], [9.135, 7.328, 24.045], [3.882, 3.229, 24.469], [1.955, 9.088, 16.424], [10.611, 2.126, 20.072], [2.135, 8.797, 22.647], [10.88, 6.039, 24.413], [3.886, 9.913, 22.944], [7.255, 4.208, 16.789], [9.313, 7.926, 10.646], [8.468, 0.977, 15.006], [10.131, 1.823, 13.783], [8.384, 10.593, 16.808], [1.545, 0.616, 16.484], [10.237, 10.067, 16.547], [3.822, 3.658, 16.722], [4.181, 8.646, 17.562], [9.165, 4.469, 18.779], [8.954, 7.408, 12.473], [8.162, 6.372, 16.896], [2.628, 8.04, 11.156], [0.794, 2.937, 12.63], [9.19, 7.434, 18.999], [0.33, 9.096, 11.962], [10.281, 4.856, 12.197], [6.392, 7.661, 13.297], [0.361, 8.433, 14.477], [7.489, 8.875, 17.026], [7.358, 7.301, 20.745], [4.716, 8.028, 15.278]]}, "run_times": ["melt and quench of 2 cells with the learned potential PET-MAD, 64 runs (166 atoms): 2,729 to 7,114 s each on 4 vCPUs (AMD EPYC, Intel Xeon).", "r²SCAN relaxation, 127 runs (166 atoms): 375 to 3,554 s each on 16 vCPUs (AMD EPYC, Intel Xeon).", "HSE06 single point, 3 runs (166 atoms): 745 to 1,917 s each on 16 vCPUs (AMD EPYC, Intel Xeon)."]}